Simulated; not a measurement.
{"formula": "La6P5Se", "space_group": "C2/m", "property": "plasma frequency and Fermi velocity", "method": {"name": "r²SCAN+rVV10", "program": "The DFT code and BoltzTraP2 26.3.1", "known_error": "In our tests on 28 metals, its plasma frequencies missed the measured ones by 13% in the median and were mostly too high, most of all in the magnets Fe and FeSn, at 1.7 and 2.6 times the measured."}, "notes": ["BoltzTraP2 interpolated the bands from 183 irreducible k-points. The sums over the Fermi surface are at 300 K, without spin–orbit coupling. The plasma frequency is Drude's, unscreened. All electrons are taken to have one mean free path λ, which isn't calculated. Correlations that make electrons heavier are left out."], "values": {"plasma_frequency_eV": 2.9, "rms_fermi_velocity_1e5_m_per_s": 6.64, "resistivity_times_mean_free_path_1e-16_ohm_m2": 39.2, "lowest_plasma_frequency_eV": 2.79, "highest_plasma_frequency_eV": 2.99, "resistivity_times_mean_free_path_along_best_axis_1e-16_ohm_m2": 36.3, "resistivity_times_mean_free_path_along_worst_axis_1e-16_ohm_m2": 42.1}, "structure": {"cell": {"a": 7.412, "b": 12.841, "c": 7.409, "beta": 109.48}, "sites": [["La", "4i", 0.2442, 0, 0.7547], ["La", "8j", 0.2448, 0.1704, 0.246], ["P", "2a", 0, 0, 0], ["P", "4g", 0, 0.335, 0], ["P", "4h", 0, 0.167, 0.5], ["Se", "2d", 0, 0.5, 0.5]], "relaxed_in": "r²SCAN+rVV10", "starting_structure": "a calculated one from the Alexandria database"}, "ground_state": {"method": "r²SCAN+rVV10", "program": "dft", "energy_above_hull_meV_per_atom": 0, "magnetic_order": "none"}, "notes_on_the_results": {"notes": ["The plasma frequency is 2.99 eV at 15° from the normal to the bc plane, 2.92 along b and 2.79 at 15° from c, with a root mean square of 2.90. On their own k-mesh, these sums have 0.20 states per eV and atom at the Fermi level.", "The resistivity times λ is 36.3 × 10⁻¹⁶ Ω m² at 13° from the normal to the bc plane, 39.7 along b and 42.1 at 13° from c, with a harmonic mean of 39.2."]}, "run_times": {"this_property": ["r²SCAN+rVV10 single point with band energies, 3 runs (12 atoms, 135 k-points): from 16 s (bands at 77 k-points) to 28 s (bands at 320 k-points) on 16 vCPUs (AMD EPYC), summing to 71 s.", "BoltzTraP2, band interpolation and Boltzmann transport, 2 runs (12 atoms, 3 bands): 4 s (77 irreducible k-points) and 4 s (183 irreducible k-points) on 4 vCPUs (AMD EPYC).", "Together these used 19 vCPU-minutes."]}}